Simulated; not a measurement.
{"formula": "Hf7Co2Bi2", "space_group": "Imm2", "property": "Bader charges", "method": {"name": "r²SCAN, with Bader's analysis of the density", "program": "our DFT code", "known_error": "In our tests on over 100 crystals, our DFT code's and VASP's mean charges of an element differed by 0.01 e in the median, and by about 0.3 e at most, in perchlorates, where our DFT code's match a calculation with all the electrons."}, "notes": ["Sites are numbered by element in the order of the structure's list, and are given only where an element's atoms differ by 0.05 e or more.", "A Bader charge is not an oxidation state: in a salt it's usually smaller, and in an alloy it also counts how the atoms share the space.", "Our own script averages the atoms' charges, and gives any maximum of the density on a bond between two like atoms of a non-metal or metalloid to those atoms.", "Electrons between the atoms, as in an electride, count as an atom's unless the density has a maximum there.", "The values leave out spin–orbit coupling.", "The remaining notes are on the crystal's structure and ground state.", "r²SCAN puts the magnetic metals Cr, Fe and Co too low in energy beside many of their compounds, so one that has been made can seem unstable, most of all where that element is among its competing phases."], "values": {"mean_charges_e": {"Hf": 1.04, "Co": -2.24, "Bi": -1.39}, "charges_of_unlike_sites_e": {"Hf1": 0.79, "Hf2": 1.07, "Hf3": 1.01, "Hf4": 1.16, "Bi1": -1.35, "Bi2": -1.43}, "mean_basin_volumes_Å3": {"Hf": 17.9, "Co": 21.4, "Bi": 31.2}}, "structure": {"cell": {"a": 3.47, "b": 14.738, "c": 9.009}, "sites": [["Hf", "2a", 0, 0, 0], ["Hf", "4d", 0, 0.1448, 0.4327], ["Hf", "4d", 0, 0.3193, 0.6358], ["Hf", "4d", 0, 0.3421, 0.277], ["Co", "4d", 0, 0.233, 0.948], ["Bi", "2a", 0, 0, 0.6675], ["Bi", "2b", 0, 0.5, 0.7825]], "relaxed_in": "r²SCAN", "starting_structure": "a calculated one from the Alexandria database"}, "ground_state": {"method": "r²SCAN", "program": "our DFT code", "energy_above_hull_meV_per_atom": 71, "magnetic_order": "none"}, "run_times": {"this_property": ["Our DFT code, r²SCAN single point with Bader charges (11 atoms, 432 k-points): 63 s on 16 vCPUs (Intel Xeon)."]}}